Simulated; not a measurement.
{"formula": "CdBeSe2", "space_group": "Cm", "property": "band gap under pressure", "method": {"name": "r²SCAN, from cells of slightly less and more volume with the shape and atoms relaxed, at 0 K", "program": "dft", "known_error": "In our tests of r²SCAN on nine mostly stiff crystals without moments, the gap's dE/d ln V was on average 1.0 eV from the measured one and its dE/dP 7 meV per GPa, though a soft crystal's error per GPa can be many times that."}, "notes": ["The remaining notes are on the crystal's structure and ground state.", "The gap in r²SCAN is typically 20 to 30% too narrow, by our tests."], "structure": {"cell": {"a": 13.064, "b": 3.915, "c": 7.059, "beta": 98.6}, "sites": [["Cd", "2a", 0, 0, 0], ["Cd", "2a", 0.2383, 0, 0.7205], ["Be", "2a", 0.4878, 0, 0.471], ["Be", "2a", 0.7481, 0, 0.2425], ["Se", "2a", 0.2039, 0, 0.0798], ["Se", "2a", 0.4415, 0, 0.7605], ["Se", "2a", 0.6611, 0, 0.4945], ["Se", "2a", 0.9221, 0, 0.3238]], "relaxed_in": "r²SCAN", "starting_structure": "a calculated one from the Alexandria database"}, "values": {"gap_slope_with_pressure_meV_per_GPa": 42.8, "gap_slope_with_log_volume_eV": -2.66, "least_direct_gap_slope_with_log_volume_eV": -2.66, "hydrostatic_bulk_modulus_GPa": 62.2}, "ground_state": {"method": "r²SCAN", "program": "dft", "energy_above_hull_meV_per_atom": 55, "band_gap_eV": 2.03, "magnetic_order": "none"}, "notes_on_the_results": {"notes": ["With 2% less and more volume (steps of 0.02 in ln V), and the shape and atoms relaxed, the pressure changes by +1.29 and −1.19 GPa, which is a bulk modulus of 62.2 GPa. Each 1% of volume changes a by 0.35%, b by 0.42% and c by 0.24%, and the angles too.", "The r²SCAN gap changes by +53 meV when squeezed and by −54 meV when stretched, so dE/d ln V is −2.66 eV and dE/dP is 42.8 meV per GPa.", "The gap stays direct, so the least direct gap has nearly the same slope."]}, "run_times": {"this_property": ["r²SCAN relaxation in a fixed cell, 7 runs (8 atoms, 225 k-points): from 11 s (2 steps) to 20 s (4 steps) on 16 vCPUs (AMD EPYC), summing to 1.9 min.", "r²SCAN single point with band energies, 3 runs (8 atoms, 60 k-points, bands at 56 k-points): 16 s each on 4 vCPUs (AMD EPYC), summing to 48 s.", "Together these used 33 vCPU-minutes."]}}